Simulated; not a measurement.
{"formula": "C4H8Cl4O2Re", "space_group": "C2/c", "property": "magnetic ground state among collinear orders", "method": {"name": "r²SCAN+rVV10", "program": "dft", "known_error": "On insulators without a U in our tests, it told rightly whether a magnet has a net moment or is an antiferromagnet in 124 of 135, missed measured ordered moments by 0.4 μB on average, and gave an order to 9 of 22 that really have none. Its competing phases and elements may have used any of our builds. Put on one zero, their energies agreed within 0.13 meV per atom in nine of ten, but about one magnetic run in fifty ended in another state."}, "notes": ["The moments are spins alone, and a site's is that within a sphere whose radius is about 0.4 of its atom's shortest bond.", "A label such as O2 counts that element's sites, in the structure's order.", "The values with spin–orbit coupling rest on a further run, with no atom moved and the spins started along c. All the others leave it out."], "caution": "Some of these results are doubtful; see the notes after them.", "values": {"magnetic_order": "antiferromagnetic", "kind_of_order_is_decided_in_this_method": false, "net_moment_μB_per_formula_unit": 0.0, "site_moments_μB": {"Re": [0.3, -0.3], "O2": [0.05, -0.05], "Cl1": [0.05, -0.05], "Cl2": [0.05, -0.05], "Cl3": [0.04, -0.04], "Cl4": [0.05, -0.05]}, "with_spin_orbit": {"sizes_of_spin_moments_μB": {"Re": 0.29}}, "without_it_on_the_same_k_points": {"sizes_of_spin_moments_μB": {"Re": 0.3}}, "list_of_orders": [{"order": "spins opposed in none of the Re–Re pairs at 5.08 Å, none at 5.81 Å and all at 6.46 Å", "energy_meV_per_magnetic_atom": -0.7}, {"order": "the ground state's order (spins opposed in all of the Re–Re pairs at 5.08 Å, all at 5.81 Å and all at 6.46 Å)", "energy_meV_per_magnetic_atom": -0.5}, {"order": "spins opposed in none of the Re–Re pairs at 5.08 Å, all at 5.81 Å and none at 6.46 Å", "energy_meV_per_magnetic_atom": -0.4}, {"order": "spins opposed in none of the Re–Re pairs at 5.08 Å, all at 5.81 Å and all at 6.46 Å", "energy_meV_per_magnetic_atom": -0.3}, {"order": "parallel spins", "energy_meV_per_magnetic_atom": 0}]}, "structure": {"cell": {"a": 21.562, "b": 7.967, "c": 14.99, "beta": 131.86}, "sites": [["Re", "8f", 0.1394, 0.1689, 0.0073], ["H", "8f", 0.0077, 0.3451, 0.0291], ["H", "8f", 0.0172, 0.2365, 0.1868], ["H", "8f", 0.0538, 0.4435, 0.2421], ["H", "8f", 0.0958, 0.4791, 0.1294], ["H", "8f", 0.1353, 0.0196, 0.23], ["H", "8f", 0.1552, 0.1844, 0.3835], ["H", "8f", 0.1989, 0.3537, 0.3646], ["H", "8f", 0.2297, 0.1247, 0.2933], ["C", "8f", 0.0677, 0.3586, 0.1196], ["C", "8f", 0.0658, 0.3276, 0.2171], ["C", "8f", 0.152, 0.2544, 0.318], ["C", "8f", 0.1652, 0.1415, 0.251], ["O", "8f", 0.1227, 0.228, 0.1361], ["O", "8f", 0.1531, 0.119, 0.9137], ["Cl", "8f", 0.004, 0.1805, 0.6324], ["Cl", "8f", 0.132, 0.1034, 0.5523], ["Cl", "8f", 0.1409, 0.4575, -0.0059], ["Cl", "8f", 0.2217, 0.3215, 0.8209]], "relaxed_in": "r²SCAN+rVV10", "starting_structure": "a measured one from the Crystallography Open Database"}, "ground_state": {"method": "r²SCAN+rVV10", "program": "dft", "energy_above_hull_meV_per_atom": 133}, "notes_on_the_results": {"notes": ["By their coarse meshes of k-points, the list's energies can be several meV off.", "Its volume ends 6% smaller than in the measured structure from which it began. The calculation leaves out thermal and zero-point expansion.", "The magnetic order is undecided, since the lowest states are too close to rank with confidence. One of them has a net moment of 0.5 μB per formula unit, and the values are for another. Spins are opposed in all of the Re–Re pairs at 5.08 Å and in all at 5.81 Å. The spins form alternating (100) layers, 3.5 to 4.5 Å apart.", "This is the lowest state found from ten collinear starts. The list's distances and energies, per Re, are from rougher runs with fewer k-points, on the structure relaxed from parallel spins. With the full k-points, and relaxed only where that promised a gain, this state lies 0.5 meV per Re below parallel spins. Relaxing this order promised next to no gain, so its structure is the one to which the parallel start relaxed. The order that is lowest in the list has no final run to set against this one, so the pattern of the opposed spins is in doubt. The gap depends on the order: in r²SCAN+rVV10 and on the same k-points, another state, with a net moment of 0.5 μB per formula unit, has a gap that is 0.05 eV narrower. The list leaves out further states, from −0.2 up.", "Where a spin is spread over several atoms, as here, the gap in r²SCAN+rVV10 was typically about half of HSE06's in our tests."]}}